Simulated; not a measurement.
{"formula": "Ca5CrN5", "space_group": "Pbcm", "property": "relaxed structure and formation energy", "method": {"name": "r²SCAN", "program": "dft", "known_error": "On compounds other than oxides and halides in our tests, it missed measured formation enthalpies by 0.06 eV per atom and volumes by 1.6% on average. Its competing phases and elements may have used any of our builds. Put on one zero, their energies agreed within 0.13 meV per atom in nine of ten, but about one magnetic run in fifty ended in another state."}, "notes": ["A learned potential took the relaxation's first steps, and DFT finished it. No distortion of lower symmetry was looked for, except any that an order of spins or orbitals brings, so the crystal may be unstable against one.", "The hull is built from a list of measured and predicted phases of these elements, in the same method. Most of those were relaxed by a learned potential and then loosely by DFT, which in a few left the potential's cell as it was.", "In our tests the cohesive energies of 22 transition metals missed by 0.4 eV per atom on average, and a compound carries its elements' errors in proportion.", "A label such as Ca1 counts that element's sites, in the structure's order.", "The formation energy is relative to fcc Ca, antiferromagnetic bcc Cr and N₂ molecules.", "r²SCAN can choose the wrong magnetic order, or give one to a crystal that really has none."], "caution": "Some of these results are doubtful; see the notes after them.", "structure": {"cell": {"a": 5.999, "b": 16.515, "c": 6.717}, "sites": [["Ca", "4c", 0.0432, 0.25, 0], ["Ca", "4d", 0.1842, 0.0805, 0.25], ["Ca", "4d", 0.4924, 0.7375, 0.25], ["Ca", "8e", 0.2972, 0.5769, 0.007], ["Cr", "4d", 0.2841, 0.4066, 0.25], ["N", "4d", 0.005, 0.4407, 0.25], ["N", "4d", 0.1382, 0.6736, 0.25], ["N", "4d", 0.4774, 0.4879, 0.25], ["N", "8e", 0.3576, 0.1542, 0.5304]], "relaxed_in": "r²SCAN", "before_relaxation": {"source": "a guess, made by putting other elements into another crystal's structure, and relaxing or resizing it with learned potentials", "space_group": "Pbcm", "cell": {"a": 6.023, "b": 16.583, "c": 6.765}, "sites": [["Ca", "4c", 0.0462, 0.25, 0], ["Ca", "4d", 0.1875, 0.0812, 0.25], ["Ca", "4d", 0.4893, 0.7374, 0.25], ["Ca", "8e", 0.2948, 0.5744, 0.0088], ["Cr", "4d", 0.2875, 0.4064, 0.25], ["N", "4d", 0.0134, 0.4461, 0.25], ["N", "4d", 0.1365, 0.674, 0.25], ["N", "4d", 0.4827, 0.4888, 0.25], ["N", "8e", 0.3608, 0.1542, 0.5325]]}}, "values": {"formation_energy_eV_per_atom": -1.091, "energy_above_hull_meV_per_atom": 9, "cohesive_energy_eV_per_atom": 4.53, "band_gap_eV": 0.18, "gap_is_direct": false, "least_direct_gap_eV": 0.26, "density_g_per_cm3": 3.22, "volume_Å3_per_atom": 15.12, "magnetic_order": "antiferromagnetic", "kind_of_order_is_decided_in_this_method": false, "net_moment_μB_per_formula_unit": 0.0, "dimensions_of_bonding": 3, "is_polar": false, "nearest_neighbours_Å": {"Cr–N": 1.77, "Ca–N": 2.37}, "neighbours": {"Ca1": "4 N (2 at 2.37 and 2 at 2.47 Å) [CaN₄, with angles of 80, 94, 125 and 129°]", "Ca2": "5 N (3 at 2.47, 1 at 2.54 and 1 at 2.57 Å) [distorted CaN₅ trigonal bipyramid]", "Ca3": "5 N (1 at 2.37, 2 at 2.49 and 2 at 2.50 Å)", "Ca4": "6 N (5 at 2.44 to 2.52 and 1 at 3.29 Å), 2 Cr at 3.06 and 3.25 Å and 4 Ca at 3.19 to 3.33 Å [1 more N at 3.84 Å]", "Cr": "4 N (2 at 1.77 and 2 at 1.84 Å) [CrN₄ tetrahedron, angles 105 to 114°]", "N1": "1 Cr at 1.77 Å and 5 Ca (2 at 2.52, 1 at 2.57 and 2 at 3.29 Å)", "N2": "6 Ca (3 at 2.37 and 3 at 2.47 Å)", "N3 and N4": "1 Cr at 1.77 to 1.84 Å and 5 Ca at 2.44 to 2.54 Å"}, "lowest_mixture_of_other_formulas": [{"formula": "Ca3CrN4", "space_group": "Pbca", "share_of_atoms": 0.727, "formation_energy_eV_per_atom": -1.176, "structure_is_by_analogy": true}, {"formula": "Ca2N", "space_group": "R-3m", "share_of_atoms": 0.273, "formation_energy_eV_per_atom": -0.897, "structure_is_from": "the Materials Project"}], "energy_above_that_mixture_meV_per_atom": 9}, "notes_on_the_results": {"notes": ["Through its 4 to 6 N, each Ca shares a face with 0 to 1 Ca, edges with 4 to 9 Ca and 0 to 2 Cr, and corners with 3 to 10 Ca (Ca–N–Ca 90 to 172°) and 1 to 4 Cr. Through its 4 N, Cr shares edges with 5 Ca, and corners with 10 Ca.", "Another structure of this formula, one built by analogy with a form of Ba₅CrN₅, in space group C2/m, lies 15 meV per atom above the crystal.", "The relaxed crystal is itself among the listed phases, one built by analogy with a form of Ca₅VN₅.", "The magnetic order is undecided, since the lowest states are too close to rank with confidence.", "The band gap is indirect, from a point near k = (0, 0, 0.31) to the zone-boundary point k = (0.5, 0, 0.5). The least direct gap lies at a point near k = (0.33, 0.5, 0.31). Here k is in the reciprocal axes of the conventional cell.", "Calculated moments can open a gap as narrow as this crystal's in one that is really a metal, as r²SCAN's do in TaSe₂, though a real gap may also be wider."]}, "run_times": {"relaxation_and_ground_state": ["The learned potential PET-OMat, first guess at the structure, which DFT may not use (44 atoms): 12 s on 4 vCPUs (AMD EPYC).", "r²SCAN single point, 26 runs: from 16 s (44 atoms, 72 k-points, light settings) to 2.4 min (88 atoms, 72 k-points, spin-polarised) on 16 vCPUs, summing to 29 min.", "r²SCAN relaxation, 4 runs (spin-polarised): from 49 s (44 atoms, 32 k-points, 5 steps) to 2.2 min (88 atoms, 16 k-points, 6 steps) on 16 vCPUs (AMD EPYC), summing to 5.8 min.", "r²SCAN single point with band energies, 3 runs (44 atoms, 144 k-points, spin-polarised): from 1.7 min (bands at 15 k-points) to 2.7 min (bands at 70 k-points) on 16 vCPUs (AMD EPYC), summing to 7.0 min.", "Together these used 11 vCPU-hours."]}}